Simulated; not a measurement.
{"formula": "Bi3GaO6", "space_group": "P2_1/c", "property": "lattice thermal conductivity", "of": {"temperature_K": 300}, "method": {"name": "harmonic phonons by finite displacements in r²SCAN", "program": "Our DFT code for the forces and phonopy 4.13 for the interpolation, with our own scripts for the force constants and sums", "known_error": "In our tests of r²SCAN, 11 of 136 crystals with a measured structure had an imaginary mode, and in 7 crystals whose lowest mode was at 20i to 73i cm⁻¹, VASP's lay within 9 cm⁻¹ of it."}, "notes": ["Wavevectors q are in the reciprocal axes of the conventional cell.", "The vibrations are calculated without spin–orbit coupling, which can shift them with such heavy atoms.", "The remaining notes are on the crystal's structure and ground state.", "With spin–orbit coupling a gap in r²SCAN is usually too narrow, so it needn't be nearer the real one than the gap without."], "caution": "Some of these results are doubtful; see the notes after them.", "structure": {"cell": {"a": 5.528, "b": 6.167, "c": 9.735, "beta": 123.3}, "sites": [["Bi", "2a", 0, 0, 0], ["Bi", "4e", 0.224, 0.038, 0.7351], ["Ga", "2d", 0.5, 0, 0.5], ["O", "4e", 0.1436, 0.157, 0.4604], ["O", "4e", 0.2692, 0.7195, 0.4229], ["O", "4e", 0.4046, 0.0608, 0.2731]], "relaxed_in": "r²SCAN", "starting_structure": "a calculated one from the Alexandria database"}, "values": {"conductivity_W_per_m_K": null}, "ground_state": {"method": "r²SCAN", "program": "our DFT code", "energy_above_hull_meV_per_atom": 116, "magnetic_order": "none"}, "notes_on_the_results": {"notes": ["No conductivity was calculated, since the Boltzmann equation needs every phonon to be real.", "There are imaginary modes at 8 of the 8 wavevectors that were calculated. The lowest calculated mode is 81i cm⁻¹ at q = (1/2, 0, 0). It has 65% of its kinetic energy on O and 35% on Bi. O moves furthest. So the crystal would distort at 0 K, unless zero-point motion prevents it. Heat can make such a structure stable, which harmonic phonons can't show.", "The remaining notes are on the crystal's structure and ground state.", "Another structure of this formula, one from Alexandria in space group Cmc2_1, lies 58 meV per atom below the crystal.", "Without spin–orbit coupling, a wide gap in r²SCAN of an oxide of Bi is typically within about 10% of the measured edge of absorption."]}, "run_times": {"this_property": ["Our DFT code, r²SCAN single point (20 atoms, 64 k-points): 40 s on 4 vCPUs (Intel Xeon).", "Our DFT code, r²SCAN single point, 145 runs: from 7 s (20 atoms, 64 k-points) to 1.8 min (40 atoms, 32 k-points) on 16 vCPUs, summing to 1.8 h.", "Our DFT code, r²SCAN DFPT permittivity and Born charges with their ground state (20 atoms, 60 k-points, further k-points of its own for the field's response): 50 s on 16 vCPUs (Intel Xeon).", "phonopy, phonon spectrum and thermal properties from given force constants (20 atoms): 15 s on 4 vCPUs (Intel Xeon).", "phonopy, phonon density of states from given force constants (20 atoms): 4 s on 4 vCPUs (Intel Xeon).", "Together these used 29 vCPU-hours."]}}